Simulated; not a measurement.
{"formula": "SrRhPtAl5", "space_group": "Imm2", "property": "plasma frequency and Fermi velocity", "method": {"name": "r²SCAN", "program": "The DFT code and BoltzTraP2 26.3.1", "known_error": "In our tests on 28 metals, its plasma frequencies missed the measured ones by 13% in the median and were mostly too high, most of all in the magnets Fe and FeSn, at 1.7 and 2.6 times the measured."}, "notes": ["BoltzTraP2 interpolated the bands from 560 irreducible k-points. The sums over the Fermi surface are at 300 K, without spin–orbit coupling. The plasma frequency is Drude's, unscreened. All electrons are taken to have one mean free path λ, which isn't calculated. Correlations that make electrons heavier are left out."], "structure": {"cell": {"a": 4.11, "b": 7.312, "c": 10.048}, "sites": [["Sr", "2a", 0, 0, 0], ["Rh", "2b", 0, 0.5, 0.2323], ["Pt", "2b", 0, 0.5, 0.7622], ["Al", "2b", 0, 0.5, 1.0001], ["Al", "4d", 0, 0.1862, 0.6587], ["Al", "4d", 0, 0.1916, 0.3381]], "relaxed_in": "r²SCAN", "starting_structure": "a calculated one from the Open Quantum Materials Database"}, "values": {"plasma_frequency_eV": 4.83, "rms_fermi_velocity_1e5_m_per_s": 6.53, "resistivity_times_mean_free_path_1e-16_ohm_m2": 14.5, "lowest_plasma_frequency_eV": 3.95, "highest_plasma_frequency_eV": 5.59, "resistivity_times_mean_free_path_along_best_axis_1e-16_ohm_m2": 11.2, "resistivity_times_mean_free_path_along_worst_axis_1e-16_ohm_m2": 20.1}, "ground_state": {"method": "r²SCAN", "program": "dft", "energy_above_hull_meV_per_atom": 40, "magnetic_order": "none"}, "notes_on_the_results": {"notes": ["The plasma frequency is 5.59 eV along a, 4.81 along c and 3.95 along b, with a root mean square of 4.83. On their own k-mesh, these sums have 0.40 states per eV and atom at the Fermi level.", "The resistivity times λ is 11.2 × 10⁻¹⁶ Ω m² along a, 14.7 along c and 20.1 along b, with a harmonic mean of 14.5."]}, "run_times": {"this_property": ["r²SCAN single point with band energies (8 atoms, 288 k-points, bands at 98 k-points): 44 s on 4 vCPUs (Intel Xeon).", "r²SCAN single point with band energies, 4 runs (8 atoms, 288 k-points): from 8 s (bands at 320 k-points) to 29 s (bands at 560 k-points) on 16 vCPUs, summing to 62 s.", "BoltzTraP2, band interpolation and Boltzmann transport, 3 runs (8 atoms, 5 bands): from 8 s (98 irreducible k-points) to 9 s (560 irreducible k-points) on 4 vCPUs (Intel Xeon), summing to 25 s.", "Together these used 21 vCPU-minutes."]}}